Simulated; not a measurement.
{"formula": "KLi2ReBr8", "space_group": "P-1", "property": "band gap", "method": {"name": "HSE06, without phonons or spin–orbit coupling", "program": "dft", "known_error": "In our one test on a magnet of a 4d or 5d metal HSE06's gap was about 2 eV wider than the measured one, and in 44 magnetic insulators of 3d metals it missed by 0.7 eV on average."}, "notes": ["Whether the gap is direct is judged in the zone of the magnetic cell, which is twice as large as the crystal's primitive cell and folds its bands.", "HSE06 with spin–orbit coupling isn't set up here for magnets.", "Spin–orbit coupling, which is left out, may change this gap.", "The remaining notes are on the crystal's structure and ground state.", "The ground state's two gaps alone don't show whether spin–orbit coupling has inverted the bands.", "Without a U, r²SCAN+rVV10 can turn an insulating oxide or halide with moments into a metal.", "The magnetic orders were compared without spin–orbit coupling, which is strong on Re, and can change which is lowest.", "r²SCAN+rVV10 can give a metal moments that are too large, or that the real one lacks, and can choose the wrong order."], "caution": "The crystal's structure or ground state is in some doubt; see the notes after the results.", "structure": {"cell": {"a": 6.616, "b": 6.105, "c": 8.853, "alpha": 72.84, "beta": 81.19, "gamma": 81.32}, "sites": [["K", "1a", 0, 0, 0], ["Li", "2i", 0.4823, 0.3734, 0.713], ["Re", "1g", 0, 0.5, 0.5], ["Br", "2i", 0.0827, 0.5394, 0.7604], ["Br", "2i", 0.1558, 0.8609, 0.3516], ["Br", "2i", 0.3494, 0.2726, 0.4743], ["Br", "2i", 0.4981, 0.7543, 0.9885]], "relaxed_in": "r²SCAN+rVV10", "starting_structure": "a calculated one from the Alexandria database"}, "values": {"band_gap_eV": 0.78, "gap_type": "direct", "least_direct_gap_eV": 0.78, "band_gap_with_spin_orbit_eV": null}, "ground_state": {"method": "r²SCAN+rVV10", "program": "dft", "energy_above_hull_meV_per_atom": 63, "band_gap_eV": 0.0, "band_gap_with_spin_orbit_eV": 0.18, "magnetic_order": "antiferromagnetic"}, "notes_on_the_results": {"notes": ["The structure was relaxed as a metal's, since r²SCAN+rVV10 leaves it no gap.", "The remaining notes are on the crystal's structure and ground state.", "The crystal's relaxation moved far from the starting structure."]}, "run_times": {"this_property": ["HSE06 single point with band energies, 3 runs (24 atoms, 18 k-points, bands at 7 k-points, spin-polarised): 58 to 88 s each on 32 vCPUs (Intel Xeon), summing to 3.6 min.", "PBEsol+U single point, 6 runs (24 atoms, 6 k-points, spin-polarised): 12 to 17 s each on 4 vCPUs (Intel Xeon), summing to 85 s.", "PBEsol+U search for the lowest filling of the orbitals (24 atoms, 6 k-points, spin-polarised, light settings): 12 s on 4 vCPUs (Intel Xeon).", "Together these used 2.0 vCPU-hours."]}}